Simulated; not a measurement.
{"formula": "LiYF4", "space_group": "I4_1/a", "property": "sound speeds, the Debye temperature, and rough estimates of the thermal conductivity", "method": {"name": "Christoffel's equation for sound, starting from the crystal as relaxed in vdW-DF2", "program": "VASP 6.6.1", "run_in": "vdW-DF2", "by_quantity": ["Debye temperature, longitudinal speed of sound, transverse speed of sound: vdW-DF2, from the elastic constants"], "in_general": "The elastic constants, from strained cells in the ground state's own method, give the speeds and the Debye temperature. Cahill's model gives the conductivity of a glass, and Slack's formula a rough one for the crystal, with no scattering calculated and the anharmonicity guessed from Poisson's ratio. In our test on 51 measured crystals, with r²SCAN's elastic constants, Slack's was typically off by a factor of 2.6, either way. The ground state's own program gives the stresses. Our own scripts fit the elastic constants to them, and apply the published formulas."}, "structure": {"origin_choice": 2, "cell": {"a": 5.25, "c": 10.959}, "sites": [["Li", "4a", 0, 0.25, 0.125], ["Y", "4b", 0, 0.25, 0.625], ["F", "16f", 0.1627, 0.0299, 0.7947]], "relaxed_in": "vdW-DF2", "starting_structure": "a measured one from the Crystallography Open Database"}, "values": {"longitudinal_sound_speed_of_a_polycrystal_in_km/s": 5.73, "shear_sound_speed_of_a_polycrystal_in_km/s": 2.99, "Debye_mean_of_the_sound_speeds_in_km/s": 3.32, "highest_sound_speed_in_any_direction_in_km/s": 6.32, "lowest_sound_speed_in_any_direction_in_km/s": 2.25, "acoustic_impedance_of_a_polycrystal_in_MRayl": 21.7, "Debye_temperature_from_the_elastic_constants_in_K": 425, "least_lattice_thermal_conductivity_at_300_K_by_Cahill's_model_in_W/(m_K)": 1.04, "lattice_thermal_conductivity_at_300_K_by_Slack's_formula_in_W/(m_K)": 2.9}, "notes_on_the_results": {"notes": ["Sound, from the elastic constants by VASP's vdW-DF2: in a polycrystal 5.73 km/s lengthwise and 2.99 in shear, from a bulk modulus of 79.1 GPa, a shear modulus of 33.7 GPa and a density of 3.78 g/cm³. Its acoustic impedance is 21.7 MRayl.", "The three waves' speeds in km/s are 5.62, 3.16 and 2.59 along a; 6.32, 3.16 and 3.16 along c. Over all directions they range from 2.25 to 6.32.", "Debye temperature: 425 K, from a mean speed of 3.32 km/s, which is over the single crystal's directions and weights the slowest waves most.", "Cahill's model gives 1.04 W/(m K) at 300 K for the conductivity that its lattice would have as a glass, which is roughly the least that it could have.", "Slack's formula gives 2.9 W/(m K) at 300 K, for 12 atoms in the primitive cell and a Grüneisen parameter of 1.86, which is only guessed from Poisson's ratio, 0.31. No scattering of phonons was calculated."]}, "run_times": {"this_calculation": ["The learned potential PET-OMat, finite-difference Hessian to precondition DFT's relaxation, 5 runs (12 atoms): 10 to 12 s each on 4 vCPUs (AMD EPYC), summing to 56 s.", "VASP, vdW-DF2 relaxation in a fixed cell for the elastic constants, 5 runs (12 atoms, 128 k-points): from 87 s (3 steps) to 11 min (5 steps) on 16 vCPUs, summing to 31 min.", "Together these used 8.4 vCPU-hours."]}}